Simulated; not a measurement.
{"formula": "La4FeOS6", "space_group": "Cm", "property": "lattice thermal conductivity", "of": {"temperature_K": 600}, "method": {"name": "the phonons' Boltzmann equation with three-phonon, four-phonon and isotope scattering but none by spins, and wave-like tunnelling between branches, on forces from r²SCAN", "program": "The DFT code, phono3py 4.13 and FourPhonon 1.3, with our own scripts for the force constants", "known_error": "In our test of r²SCAN near 300 K on 7 crystals with such strongly damped phonons, it was typically a factor of 1.4 from the measured value, and mostly too low. None of those was a metal or a magnet, or held hydrogen."}, "notes": ["The crystal is taken as perfectly ordered, and any mixing of its elements on one kind of site, as in a solid solution, would usually lower the conductivity, and greatly if their masses differ widely.", "The conductivity is a mean over directions, for the perfect lattice as it is at 0 K, whether or not that survives to this temperature.", "The force constants were fitted to the forces in 70 randomly displaced supercells, with Born charges found by perturbation theory with PBEsol+U, on the crystal as relaxed in that, with a U of 3.5 eV on Fe.", "The forces are those of the antiferromagnetic state that was calculated, at 0 K. Heat that the spins carry is left out, and so is their scattering of phonons. That scattering would lower the lattice's part, above all where the spins are disordered. In our test at 300 K, MnF₂, MnO and MnTe, and NiO and Fe₂O₃ with a U, came out at 0.7 to 1.4 times their measured conductivities, but Cr₂O₃ at 3.4 times.", "The strongest bonds set the cubic forces' share, which says little of a loosely held atom.", "The carriers' medians are weighted by the heat that each mode carries, and that of the free path needn't be the product of the other two. These medians follow whichever modes still carry the heat, so more scattering can raise them.", "Branches are counted from the lowest at each wavevector.", "The phonons' mesh has 210 wavevectors, and a listed mode's share of the heat is that of all its equivalent wavevectors together. The modes nearest Γ also stand for the longer waves that the mesh misses, so their shares, and those of the lowest frequencies, depend on the mesh. The four-phonon rates are sampled at random, so the lifetime and share of a mode that is scattered mostly that way can be far off.", "Tunnelling between branches is in the conductivity, and is left out of the shares of the heat and of the medians.", "An element's sites are numbered in the order in which the structure lists them.", "The heat capacity and the diffusivity too are the vibrations' alone.", "Wavevectors q are in the reciprocal axes of the conventional cell.", "The remaining notes are on the crystal's structure and ground state.", "r²SCAN can choose the wrong magnetic order, or give one to a crystal that really has none."], "caution": "Some of these results are doubtful; see the notes after them.", "structure": {"cell": {"a": 16.492, "b": 9.458, "c": 7.016, "beta": 90.97}, "sites": [["La", "2a", 0, 0, 0], ["La", "2a", 0.1359, 0, 0.4695], ["La", "2a", 0.4616, 0, 0.9712], ["La", "2a", 0.6015, 0, 0.508], ["La", "4b", 0.2023, 0.2023, 0.0076], ["La", "4b", 0.3981, 0.2065, 0.5015], ["Fe", "2a", 0.794, 0, 0.2686], ["Fe", "2a", 0.799, 0, 0.9167], ["O", "2a", 0.1337, 0, 0.1265], ["O", "2a", 0.466, 0, 0.6257], ["S", "2a", 0.2701, 0, 0.7287], ["S", "2a", 0.329, 0, 0.2287], ["S", "2a", 0.6667, 0, 0.9134], ["S", "2a", 0.9238, 0, 0.3778], ["S", "4b", 0.0322, 0.298, 0.2272], ["S", "4b", 0.0666, 0.2015, 0.7233], ["S", "4b", 0.2332, 0.3055, 0.3955], ["S", "4b", 0.3675, 0.3001, 0.896]], "relaxed_in": "r²SCAN", "starting_structure": "a guess, made by putting other elements into another crystal's structure, and relaxing or resizing it with learned potentials"}, "values": {"conductivity_W_per_m_K": 0.52, "conductivity_by_axis_W_per_m_K": {"a": 0.5, "b": 0.52, "c": 0.55}, "isotopically_pure_conductivity_W_per_m_K": 0.52, "conductivity_in_100_nm_grains_W_per_m_K": 0.5, "conductivity_by_axis_within_one_100_nm_grain_W_per_m_K": {"a": 0.48, "b": 0.5, "c": 0.52}, "frequency_below_which_heat_is_carried_in_100_nm_grains_cm-1": {"50%": 35, "90%": 160}, "percent_of_heat_by_the_lowest_three_branches_in_100_nm_grains": 54, "lattice_thermal_diffusivity_mm2_per_s": 0.29, "isochoric_heat_capacity_MJ_per_m3_K": 1.78, "heat_carriers": {"median_free_path_nm": 3.7, "median_speed_km_per_s": 1.7, "median_lifetime_ps": 2.2, "percent_of_heat_capacity_that_carries_half_the_heat": 0.57}, "frequency_below_which_heat_is_carried_cm-1": {"50%": 32, "90%": 141}, "percent_of_heat_by_frequency_cm-1": {"0 to 25": 32, "25 to 50": 31, "50 to 75": 9, "75 to 100": 8, "100 to 125": 5, "125 to 150": 5, "150 to 175": 1, "175 to 200": 1, "200 to 225": 2, "225 to 250": 2, "over 250": 3}, "percent_of_heat_by_branch": {"1": 20, "2": 25, "3": 12, "4": 4, "5": 3, "6": 2, "7 to 72": 34}, "modes_that_carry_the_most_heat": [{"branch": 3, "at": "q = (0, 0, 1/7)", "equivalent_wavevectors": 2, "frequency_cm-1": 32, "speed_km_per_s": 4.5, "lifetime_ps": 3.5, "percent_of_heat": 4.6}, {"branch": 1, "at": "q = (1/3, 0, 0)", "equivalent_wavevectors": 2, "frequency_cm-1": 14, "speed_km_per_s": 2.0, "lifetime_ps": 16, "percent_of_heat": 4.0}, {"branch": 2, "at": "q = (0, 0, 1/7)", "equivalent_wavevectors": 2, "frequency_cm-1": 14, "speed_km_per_s": 1.9, "lifetime_ps": 16, "percent_of_heat": 3.9}, {"branch": 2, "at": "q = (0, 1/5, 1/7)", "equivalent_wavevectors": 4, "frequency_cm-1": 24, "speed_km_per_s": 2.1, "lifetime_ps": 6.9, "percent_of_heat": 3.5}, {"branch": 3, "at": "q = (1/3, 0, 0)", "equivalent_wavevectors": 2, "frequency_cm-1": 30, "speed_km_per_s": 3.9, "lifetime_ps": 3.4, "percent_of_heat": 3.4}, {"branch": 2, "at": "q = (0, 1/5, 0)", "equivalent_wavevectors": 2, "frequency_cm-1": 16, "speed_km_per_s": 2.2, "lifetime_ps": 9.0, "percent_of_heat": 3.0}, {"branch": 2, "at": "q = (1/3, 1/5, 1/7)", "equivalent_wavevectors": 4, "frequency_cm-1": 29, "speed_km_per_s": 2.1, "lifetime_ps": 6.2, "percent_of_heat": 2.8}, {"branch": 1, "at": "q = (0, 1/5, 1/7)", "equivalent_wavevectors": 4, "frequency_cm-1": 21, "speed_km_per_s": 2.0, "lifetime_ps": 6.0, "percent_of_heat": 2.8}], "heat_capacity_weighted_anharmonic_linewidth_percent_of_frequency": 7.2, "cubic_forces_at_classical_thermal_displacements_percent_of_harmonic": 25, "four_phonon_percent_of_heat_carrying_phonons_scattering": 25, "tunnelling_percent_of_conductivity": 61}, "ground_state": {"method": "r²SCAN", "program": "dft", "energy_above_hull_meV_per_atom": 26, "magnetic_order": "antiferromagnetic"}, "notes_on_the_results": {"notes": ["The conductivity would be 21% higher without four-phonon scattering, and unchanged in the relaxation-time approximation.", "Our own correction for the longest sound waves, which phono3py's mesh samples poorly, gives 7% of the conductivity.", "The grains' walls are taken to scatter every phonon. The conductivity in grains includes 0.32 W/(m K) of tunnelling, which was calculated again with the walls' scattering added to the modes' widths. The values by axis within one grain include tunnelling.", "Tunnelling isn't calculated again for the mean values without four-phonon scattering and with one isotope of each element, but is held at 0.32 W/(m K).", "By the fitted force constants, the lowest optical mode at Γ is 36 cm⁻¹, moving the atoms mostly along a, with 85% of its kinetic energy on La (44% on La2 and 35% on La3) and 14% on S; and the lowest mode of the waves that double the cell, at q = (1/2, 1/2, 0), is 29 cm⁻¹, with 79% of its kinetic energy on La (45% on La2 and 10% on La3) and 19% on S. Under 40 cm⁻¹ the fit can be off by tens of cm⁻¹, and can hide a weak instability. A mode can be low because its atoms are heavy, so these shares needn't show which atom is held most loosely.", "At 600 K its phonons are strongly damped. Heat then also shifts their frequencies, which is left out, and can change the value by a third or more.", "A separate calculation of its harmonic spectrum, by frozen waves, found no imaginary mode at its own wavevectors.", "The remaining notes are on the crystal's structure and ground state.", "The crystal's relaxation began in space group P3m1 with 24 atoms in the primitive cell, and didn't keep that symmetry.", "Without a U, the gap in r²SCAN of a compound with moments on an open d shell can be several times too narrow."]}, "run_times": {"this_property": ["Drawing of randomly displaced supercells: 6 s on 4 vCPUs (AMD EPYC).", "r²SCAN single point, 44 runs (spin-polarised): from 3.4 min (144 atoms, 6 k-points) to 19 min (192 atoms, 2×2×2 k-mesh) on 16 vCPUs (AMD EPYC), summing to 6.4 h.", "r²SCAN single point, 30 runs (spin-polarised): from 6.2 min (240 atoms, 2×2×2 k-mesh) to 31 min (240 atoms, 18 k-points) on 32 vCPUs, summing to 5.7 h.", "PBEsol+U single point, 3 runs (48 atoms, spin-polarised): from 33 s (16 k-points) to 3.6 min (45 k-points) on 16 vCPUs (AMD EPYC), summing to 4.7 min.", "PBEsol+U search for the lowest filling of the orbitals (48 atoms, 3 k-points, spin-polarised, light settings): 5.0 min on 4 vCPUs (AMD EPYC).", "PBEsol+U relaxation (48 atoms, 16 k-points, spin-polarised, 15 steps): 2.8 min on 16 vCPUs (AMD EPYC).", "PBEsol+U single point with band energies, 3 runs (48 atoms, 45 k-points, spin-polarised): from 2.6 min (bands at 15 k-points) to 4.4 min (bands at 60 k-points) on 16 vCPUs (AMD EPYC), summing to 11 min.", "PBEsol+U DFPT permittivity and Born charges with their ground state (48 atoms, 18 k-points, spin-polarised): 58 min on 32 vCPUs (AMD EPYC).", "phono3py and FourPhonon, phonon Boltzmann transport with three-phonon scattering and randomly sampled four-phonon processes, after a fit of force constants to given forces (24 atoms, 210 three-phonon q-points): 26 min on 16 vCPUs (AMD EPYC).", "Together these used 330 vCPU-hours."]}}